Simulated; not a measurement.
{"series": "on several surfaces: aniline replaces a surface NH₂ with NHPh, releasing NH₃", "what_changes": "the surface", "about": "These values are gathered from the members' own records, and the series may have further members that aren't given here. A pair of members is compared in the methods that have both. The methods disagree on it if two put it in opposite orders, each by more than any stated margin, and it's otherwise too close to tell if one is within that margin. Signs are counted likewise. A percentage is null where the mean size is within the margin. Agreement between methods doesn't show that they're right.", "quantities": [{"quantity": "the barrier from the lowest earlier minimum on the surface to the saddle, in eV", "methods_and_checks": [{"for": ["AlN(10-10), with one NH₂ on each top Al and one H on each top N", "amorphous Si₂N₂O with 1.7 NH₂, 3.4 OH and 3.4 NH per nm²", "amorphous Si₃N₄ with 4.3 NH₂ and 4.3 NH per nm²"], "about": "Plane-wave PAW DFT on slabs in VASP 6.6.1, with no zero-point terms. A learned potential proposed the structures, r²SCAN+rVV10 converged them, and any other method is a single point on those. This sort of step hasn't been checked against measurements. Where 17 of our saddles' energies from the gas were set against experiments, mostly for small molecules on silicon and metals, r²SCAN+rVV10 was off by 0.38 eV on average (70% of their mean size), and too low in 16. On the same structures the error was 0.30 eV (55%) in rev-vdW-DF2, 0.28 eV (51%) in RPBE. These checks, and any counts of repeated searches, are from calculations in our DFT code, another code. On our DFT code's structures for 81 cases, VASP's barriers and energies differed from that code's by a mean 0.016 eV in r²SCAN+rVV10 (1.4% of their mean size), by 0.009 eV or less in HSE06-D3(BJ) and RPBE (under 1%), and by 0.031 eV in rev-vdW-DF2 (3%). In the 38 quickest of 64 cases that were repeated whole, r²SCAN+rVV10's values differed by a median 0.013 eV (1%). But three of those searches ended with another path or site, and had values up to fourfold, or 1.5 eV, apart. RPBE has no dispersion term, so can put a state that dispersion binds, as it does a large adsorbed molecule, far too high. The methods' agreement is therefore also counted without it."}, {"for": ["Si(100)-(2×1), with one NH₂ and one H on each dimer, and every NH₂ on the same side of the row", "α-cristobalite SiO₂(101) with 4.9 NH₂ per nm²", "β-Si₃N₄(0001) with 6.0 NH₂ and 6.0 NH per nm²", "β-Si₃N₄(10-10) with 4.5 NH₂ and 4.5 NH per nm²"], "about": "Plane-wave PAW DFT on slabs in VASP 6.6.1, with no zero-point terms. A learned potential proposed the structures, r²SCAN+rVV10 converged them, and any other method is a single point on those. This sort of step hasn't been checked against measurements. Where 17 of our saddles' energies from the gas were set against experiments, mostly for small molecules on silicon and metals, r²SCAN+rVV10 was off by 0.38 eV on average (70% of their mean size), and too low in 16. On the same structures the error was 0.30 eV (55%) in rev-vdW-DF2, 0.28 eV (51%) in RPBE. These checks, and any counts of repeated searches, are from calculations in our DFT code, another code. On our DFT code's structures for 81 cases, VASP's barriers and energies differed from that code's by a mean 0.016 eV in r²SCAN+rVV10 (1.4% of their mean size), by 0.009 eV or less in HSE06-D3(BJ) and RPBE (under 1%), and by 0.031 eV in rev-vdW-DF2 (3%). In the 38 quickest of 64 cases that were repeated whole, r²SCAN+rVV10's values differed by a median 0.013 eV (1%). But three of those searches ended with another path or site, and had values up to fourfold, or 1.5 eV, apart. RPBE has no dispersion term, so can put a state that dispersion binds, as it does a large adsorbed molecule, far too high. The methods' agreement is therefore also counted without it. A value “on a cluster” is a hybrid's on the slab, corrected to the named method on a cluster that is cut from it, and so isn't independent of that hybrid's."}], "members": [{"member": "AlN(10-10), with one NH₂ on each top Al and one H on each top N", "note": "Its own record lists a doubt.", "r²SCAN+rVV10": 1.54, "HSE06-D3(BJ)": 1.57, "rev-vdW-DF2": 1.54, "RPBE": 2.12}, {"member": "Si(100)-(2×1), with one NH₂ and one H on each dimer, and every NH₂ on the same side of the row", "r²SCAN+rVV10": 1.42, "HSE06-D3(BJ)": 1.45, "rev-vdW-DF2": 1.3, "RPBE": 1.59, "ωB97M-V on a cluster": 1.56}, {"member": "amorphous Si₂N₂O with 1.7 NH₂, 3.4 OH and 3.4 NH per nm²", "note": "Its own record lists a doubt. It lies at whichever site of one amorphous patch its own search chose, so a difference from another member can be that of their sites.", "r²SCAN+rVV10": 1.6, "HSE06-D3(BJ)": 1.65, "rev-vdW-DF2": 1.54, "RPBE": 1.91}, {"member": "amorphous Si₃N₄ with 4.3 NH₂ and 4.3 NH per nm²", "note": "Its own record lists a doubt. It lies at whichever site of one amorphous patch its own search chose, so a difference from another member can be that of their sites.", "r²SCAN+rVV10": 1.88, "HSE06-D3(BJ)": 1.86, "rev-vdW-DF2": 1.73, "RPBE": 1.89}, {"member": "α-cristobalite SiO₂(101) with 4.9 NH₂ per nm²", "r²SCAN+rVV10": 1.55, "HSE06-D3(BJ)": 1.58, "rev-vdW-DF2": 1.47, "RPBE": 1.69, "ωB97M-V on a cluster": 1.69}, {"member": "β-Si₃N₄(0001) with 6.0 NH₂ and 6.0 NH per nm²", "r²SCAN+rVV10": 2.18, "HSE06-D3(BJ)": 2.26, "rev-vdW-DF2": 2.14, "RPBE": 2.63}, {"member": "β-Si₃N₄(10-10) with 4.5 NH₂ and 4.5 NH per nm²", "r²SCAN+rVV10": 1.73, "HSE06-D3(BJ)": 1.8, "rev-vdW-DF2": 1.6, "RPBE": 1.99, "ωB97M-V on a cluster": 1.78}], "agreement": {"margin": 0.03, "all methods but RPBE and ωB97M-V on a cluster": {"on_each_member's_sign": {"agree": 7, "disagree": 0}, "on_each_pair's_order": {"agree": 19, "disagree": 0, "too_close_to_tell": 2}}, "all methods": {"on_each_member's_sign": {"agree": 7, "disagree": 0}, "on_each_pair's_order": {"agree": 15, "disagree": 4, "too_close_to_tell": 2}}, "HSE06-D3(BJ) against r²SCAN+rVV10": {"on_each_member's_sign": {"agree": 7, "disagree": 0}, "on_each_pair's_order": {"agree": 20, "disagree": 0, "too_close_to_tell": 1}, "mean_difference": 0.0386, "mean_absolute_difference_as_percent_of_the_mean_size": 2.6, "mean_absolute_difference_in_changes_between_members_as_percent_of_their_mean_size": 12.7}, "rev-vdW-DF2 against r²SCAN+rVV10": {"on_each_member's_sign": {"agree": 7, "disagree": 0}, "on_each_pair's_order": {"agree": 19, "disagree": 0, "too_close_to_tell": 2}, "mean_difference": -0.0829, "mean_absolute_difference_as_percent_of_the_mean_size": 4.9, "mean_absolute_difference_in_changes_between_members_as_percent_of_their_mean_size": 22.0}, "RPBE against r²SCAN+rVV10": {"on_each_member's_sign": {"agree": 7, "disagree": 0}, "on_each_pair's_order": {"agree": 15, "disagree": 4, "too_close_to_tell": 2}, "mean_difference": 0.274, "mean_absolute_difference_as_percent_of_the_mean_size": 16.1, "mean_absolute_difference_in_changes_between_members_as_percent_of_their_mean_size": 78.7}, "ωB97M-V on a cluster against r²SCAN+rVV10": {"on_each_member's_sign": {"agree": 3, "disagree": 0}, "on_each_pair's_order": {"agree": 3, "disagree": 0}, "mean_difference": 0.11, "mean_absolute_difference_as_percent_of_the_mean_size": 7.0, "mean_absolute_difference_in_changes_between_members_as_percent_of_their_mean_size": 29.0}}}, {"quantity": "the largest rise on the whole way from the reactants to the products, any desorption included, in eV", "methods_and_checks": [{"for": ["AlN(10-10), with one NH₂ on each top Al and one H on each top N", "amorphous Si₂N₂O with 1.7 NH₂, 3.4 OH and 3.4 NH per nm²", "amorphous Si₃N₄ with 4.3 NH₂ and 4.3 NH per nm²"], "about": "Plane-wave PAW DFT on slabs in VASP 6.6.1, with no zero-point terms. A learned potential proposed the structures, r²SCAN+rVV10 converged them, and any other method is a single point on those. This sort of step hasn't been checked against measurements. Where 17 of our saddles' energies from the gas were set against experiments, mostly for small molecules on silicon and metals, r²SCAN+rVV10 was off by 0.38 eV on average (70% of their mean size), and too low in 16. On the same structures the error was 0.30 eV (55%) in rev-vdW-DF2, 0.28 eV (51%) in RPBE. These checks, and any counts of repeated searches, are from calculations in our DFT code, another code. On our DFT code's structures for 81 cases, VASP's barriers and energies differed from that code's by a mean 0.016 eV in r²SCAN+rVV10 (1.4% of their mean size), by 0.009 eV or less in HSE06-D3(BJ) and RPBE (under 1%), and by 0.031 eV in rev-vdW-DF2 (3%). In the 38 quickest of 64 cases that were repeated whole, r²SCAN+rVV10's values differed by a median 0.013 eV (1%). But three of those searches ended with another path or site, and had values up to fourfold, or 1.5 eV, apart. RPBE has no dispersion term, so can put a state that dispersion binds, as it does a large adsorbed molecule, far too high. The methods' agreement is therefore also counted without it."}, {"for": ["Si(100)-(2×1), with one NH₂ and one H on each dimer, and every NH₂ on the same side of the row", "α-cristobalite SiO₂(101) with 4.9 NH₂ per nm²", "β-Si₃N₄(0001) with 6.0 NH₂ and 6.0 NH per nm²", "β-Si₃N₄(10-10) with 4.5 NH₂ and 4.5 NH per nm²"], "about": "Plane-wave PAW DFT on slabs in VASP 6.6.1, with no zero-point terms. A learned potential proposed the structures, r²SCAN+rVV10 converged them, and any other method is a single point on those. This sort of step hasn't been checked against measurements. Where 17 of our saddles' energies from the gas were set against experiments, mostly for small molecules on silicon and metals, r²SCAN+rVV10 was off by 0.38 eV on average (70% of their mean size), and too low in 16. On the same structures the error was 0.30 eV (55%) in rev-vdW-DF2, 0.28 eV (51%) in RPBE. These checks, and any counts of repeated searches, are from calculations in our DFT code, another code. On our DFT code's structures for 81 cases, VASP's barriers and energies differed from that code's by a mean 0.016 eV in r²SCAN+rVV10 (1.4% of their mean size), by 0.009 eV or less in HSE06-D3(BJ) and RPBE (under 1%), and by 0.031 eV in rev-vdW-DF2 (3%). In the 38 quickest of 64 cases that were repeated whole, r²SCAN+rVV10's values differed by a median 0.013 eV (1%). But three of those searches ended with another path or site, and had values up to fourfold, or 1.5 eV, apart. RPBE has no dispersion term, so can put a state that dispersion binds, as it does a large adsorbed molecule, far too high. The methods' agreement is therefore also counted without it. A value “on a cluster” is a hybrid's on the slab, corrected to the named method on a cluster that is cut from it, and so isn't independent of that hybrid's."}], "members": [{"member": "AlN(10-10), with one NH₂ on each top Al and one H on each top N", "note": "Its own record lists a doubt.", "r²SCAN+rVV10": 1.54, "HSE06-D3(BJ)": 1.57, "rev-vdW-DF2": 1.54, "RPBE": 2.35}, {"member": "Si(100)-(2×1), with one NH₂ and one H on each dimer, and every NH₂ on the same side of the row", "r²SCAN+rVV10": 1.42, "HSE06-D3(BJ)": 1.45, "rev-vdW-DF2": 1.3, "RPBE": 1.7, "ωB97M-V on a cluster": 1.56}, {"member": "amorphous Si₂N₂O with 1.7 NH₂, 3.4 OH and 3.4 NH per nm²", "note": "Its own record lists a doubt. It lies at whichever site of one amorphous patch its own search chose, so a difference from another member can be that of their sites.", "r²SCAN+rVV10": 1.6, "HSE06-D3(BJ)": 1.65, "rev-vdW-DF2": 1.54, "RPBE": 2.06}, {"member": "amorphous Si₃N₄ with 4.3 NH₂ and 4.3 NH per nm²", "note": "Its own record lists a doubt. It lies at whichever site of one amorphous patch its own search chose, so a difference from another member can be that of their sites.", "r²SCAN+rVV10": 1.88, "HSE06-D3(BJ)": 1.86, "rev-vdW-DF2": 1.73, "RPBE": 1.99}, {"member": "α-cristobalite SiO₂(101) with 4.9 NH₂ per nm²", "r²SCAN+rVV10": 1.55, "HSE06-D3(BJ)": 1.58, "rev-vdW-DF2": 1.47, "RPBE": 1.76, "ωB97M-V on a cluster": 1.69}, {"member": "β-Si₃N₄(0001) with 6.0 NH₂ and 6.0 NH per nm²", "r²SCAN+rVV10": 2.18, "HSE06-D3(BJ)": 2.26, "rev-vdW-DF2": 2.14, "RPBE": 2.73}, {"member": "β-Si₃N₄(10-10) with 4.5 NH₂ and 4.5 NH per nm²", "r²SCAN+rVV10": 1.73, "HSE06-D3(BJ)": 1.8, "rev-vdW-DF2": 1.6, "RPBE": 2.12, "ωB97M-V on a cluster": 1.78}], "agreement": {"margin": 0.03, "all methods but RPBE and ωB97M-V on a cluster": {"on_each_member's_sign": {"agree": 7, "disagree": 0}, "on_each_pair's_order": {"agree": 19, "disagree": 0, "too_close_to_tell": 2}}, "all methods": {"on_each_member's_sign": {"agree": 7, "disagree": 0}, "on_each_pair's_order": {"agree": 15, "disagree": 5, "too_close_to_tell": 1}}, "HSE06-D3(BJ) against r²SCAN+rVV10": {"on_each_member's_sign": {"agree": 7, "disagree": 0}, "on_each_pair's_order": {"agree": 20, "disagree": 0, "too_close_to_tell": 1}, "mean_difference": 0.0386, "mean_absolute_difference_as_percent_of_the_mean_size": 2.6, "mean_absolute_difference_in_changes_between_members_as_percent_of_their_mean_size": 12.7}, "rev-vdW-DF2 against r²SCAN+rVV10": {"on_each_member's_sign": {"agree": 7, "disagree": 0}, "on_each_pair's_order": {"agree": 19, "disagree": 0, "too_close_to_tell": 2}, "mean_difference": -0.0829, "mean_absolute_difference_as_percent_of_the_mean_size": 4.9, "mean_absolute_difference_in_changes_between_members_as_percent_of_their_mean_size": 22.0}, "RPBE against r²SCAN+rVV10": {"on_each_member's_sign": {"agree": 7, "disagree": 0}, "on_each_pair's_order": {"agree": 15, "disagree": 5, "too_close_to_tell": 1}, "mean_difference": 0.401, "mean_absolute_difference_as_percent_of_the_mean_size": 23.6, "mean_absolute_difference_in_changes_between_members_as_percent_of_their_mean_size": 94.3}, "ωB97M-V on a cluster against r²SCAN+rVV10": {"on_each_member's_sign": {"agree": 3, "disagree": 0}, "on_each_pair's_order": {"agree": 3, "disagree": 0}, "mean_difference": 0.11, "mean_absolute_difference_as_percent_of_the_mean_size": 7.0, "mean_absolute_difference_in_changes_between_members_as_percent_of_their_mean_size": 29.0}}}, {"quantity": "the saddle's energy from the gas, in eV", "methods_and_checks": [{"for": ["AlN(10-10), with one NH₂ on each top Al and one H on each top N", "amorphous Si₂N₂O with 1.7 NH₂, 3.4 OH and 3.4 NH per nm²", "amorphous Si₃N₄ with 4.3 NH₂ and 4.3 NH per nm²"], "about": "Plane-wave PAW DFT on slabs in VASP 6.6.1, with no zero-point terms. A learned potential proposed the structures, r²SCAN+rVV10 converged them, and any other method is a single point on those. This sort of step hasn't been checked against measurements. Where 17 of our saddles' energies from the gas were set against experiments, mostly for small molecules on silicon and metals, r²SCAN+rVV10 was off by 0.38 eV on average (70% of their mean size), and too low in 16. On the same structures the error was 0.30 eV (55%) in rev-vdW-DF2, 0.28 eV (51%) in RPBE. These checks, and any counts of repeated searches, are from calculations in our DFT code, another code. On our DFT code's structures for 81 cases, VASP's barriers and energies differed from that code's by a mean 0.016 eV in r²SCAN+rVV10 (1.4% of their mean size), by 0.009 eV or less in HSE06-D3(BJ) and RPBE (under 1%), and by 0.031 eV in rev-vdW-DF2 (3%). In the 38 quickest of 64 cases that were repeated whole, r²SCAN+rVV10's values differed by a median 0.013 eV (1%). But three of those searches ended with another path or site, and had values up to fourfold, or 1.5 eV, apart. RPBE has no dispersion term, so can put a state that dispersion binds, as it does a large adsorbed molecule, far too high. The methods' agreement is therefore also counted without it."}, {"for": ["Si(100)-(2×1), with one NH₂ and one H on each dimer, and every NH₂ on the same side of the row", "α-cristobalite SiO₂(101) with 4.9 NH₂ per nm²", "β-Si₃N₄(0001) with 6.0 NH₂ and 6.0 NH per nm²", "β-Si₃N₄(10-10) with 4.5 NH₂ and 4.5 NH per nm²"], "about": "Plane-wave PAW DFT on slabs in VASP 6.6.1, with no zero-point terms. A learned potential proposed the structures, r²SCAN+rVV10 converged them, and any other method is a single point on those. This sort of step hasn't been checked against measurements. Where 17 of our saddles' energies from the gas were set against experiments, mostly for small molecules on silicon and metals, r²SCAN+rVV10 was off by 0.38 eV on average (70% of their mean size), and too low in 16. On the same structures the error was 0.30 eV (55%) in rev-vdW-DF2, 0.28 eV (51%) in RPBE. These checks, and any counts of repeated searches, are from calculations in our DFT code, another code. On our DFT code's structures for 81 cases, VASP's barriers and energies differed from that code's by a mean 0.016 eV in r²SCAN+rVV10 (1.4% of their mean size), by 0.009 eV or less in HSE06-D3(BJ) and RPBE (under 1%), and by 0.031 eV in rev-vdW-DF2 (3%). In the 38 quickest of 64 cases that were repeated whole, r²SCAN+rVV10's values differed by a median 0.013 eV (1%). But three of those searches ended with another path or site, and had values up to fourfold, or 1.5 eV, apart. RPBE has no dispersion term, so can put a state that dispersion binds, as it does a large adsorbed molecule, far too high. The methods' agreement is therefore also counted without it. A value “on a cluster” is a hybrid's on the slab, corrected to the named method on a cluster that is cut from it, and so isn't independent of that hybrid's."}], "members": [{"member": "AlN(10-10), with one NH₂ on each top Al and one H on each top N", "note": "Its own record lists a doubt.", "r²SCAN+rVV10": 0.89, "HSE06-D3(BJ)": 0.87, "rev-vdW-DF2": 0.99, "RPBE": 2.29}, {"member": "Si(100)-(2×1), with one NH₂ and one H on each dimer, and every NH₂ on the same side of the row", "r²SCAN+rVV10": 0.79, "HSE06-D3(BJ)": 0.76, "rev-vdW-DF2": 0.69, "RPBE": 1.7, "ωB97M-V on a cluster": 0.92}, {"member": "amorphous Si₂N₂O with 1.7 NH₂, 3.4 OH and 3.4 NH per nm²", "note": "Its own record lists a doubt. It lies at whichever site of one amorphous patch its own search chose, so a difference from another member can be that of their sites.", "r²SCAN+rVV10": 0.73, "HSE06-D3(BJ)": 0.74, "rev-vdW-DF2": 0.75, "RPBE": 2.06}, {"member": "amorphous Si₃N₄ with 4.3 NH₂ and 4.3 NH per nm²", "note": "Its own record lists a doubt. It lies at whichever site of one amorphous patch its own search chose, so a difference from another member can be that of their sites.", "r²SCAN+rVV10": 0.97, "HSE06-D3(BJ)": 0.88, "rev-vdW-DF2": 0.89, "RPBE": 1.99}, {"member": "α-cristobalite SiO₂(101) with 4.9 NH₂ per nm²", "r²SCAN+rVV10": 0.79, "HSE06-D3(BJ)": 0.8, "rev-vdW-DF2": 0.79, "RPBE": 1.76, "ωB97M-V on a cluster": 0.92}, {"member": "β-Si₃N₄(0001) with 6.0 NH₂ and 6.0 NH per nm²", "r²SCAN+rVV10": 1.49, "HSE06-D3(BJ)": 1.54, "rev-vdW-DF2": 1.54, "RPBE": 2.73, "ωB97M-V on a cluster": 1.56}, {"member": "β-Si₃N₄(10-10) with 4.5 NH₂ and 4.5 NH per nm²", "r²SCAN+rVV10": 0.86, "HSE06-D3(BJ)": 0.83, "rev-vdW-DF2": 0.78, "RPBE": 2.12, "ωB97M-V on a cluster": 0.85}], "agreement": {"margin": 0.03, "all methods but RPBE and ωB97M-V on a cluster": {"on_each_member's_sign": {"agree": 7, "disagree": 0}, "on_each_pair's_order": {"agree": 15, "disagree": 2, "too_close_to_tell": 4}}, "all methods": {"on_each_member's_sign": {"agree": 7, "disagree": 0}, "on_each_pair's_order": {"agree": 11, "disagree": 7, "too_close_to_tell": 3}}, "HSE06-D3(BJ) against r²SCAN+rVV10": {"on_each_member's_sign": {"agree": 7, "disagree": 0}, "on_each_pair's_order": {"agree": 16, "disagree": 0, "too_close_to_tell": 5}, "mean_difference": -0.0143, "mean_absolute_difference_as_percent_of_the_mean_size": 3.7, "mean_absolute_difference_in_changes_between_members_as_percent_of_their_mean_size": 19.7}, "rev-vdW-DF2 against r²SCAN+rVV10": {"on_each_member's_sign": {"agree": 7, "disagree": 0}, "on_each_pair's_order": {"agree": 15, "disagree": 2, "too_close_to_tell": 4}, "mean_difference": -0.0129, "mean_absolute_difference_as_percent_of_the_mean_size": 6.6, "mean_absolute_difference_in_changes_between_members_as_percent_of_their_mean_size": 35.0}, "RPBE against r²SCAN+rVV10": {"on_each_member's_sign": {"agree": 7, "disagree": 0}, "on_each_pair's_order": {"agree": 14, "disagree": 5, "too_close_to_tell": 2}, "mean_difference": 1.16, "mean_absolute_difference_as_percent_of_the_mean_size": 124.7, "mean_absolute_difference_in_changes_between_members_as_percent_of_their_mean_size": 88.7}, "ωB97M-V on a cluster against r²SCAN+rVV10": {"on_each_member's_sign": {"agree": 4, "disagree": 0}, "on_each_pair's_order": {"agree": 3, "disagree": 2, "too_close_to_tell": 1}, "mean_difference": 0.08, "mean_absolute_difference_as_percent_of_the_mean_size": 8.7, "mean_absolute_difference_in_changes_between_members_as_percent_of_their_mean_size": 22.1}}}, {"quantity": "the adsorption energy, in eV", "methods_and_checks": [{"for": ["AlN(10-10), with one NH₂ on each top Al and one H on each top N", "amorphous Si₂N₂O with 1.7 NH₂, 3.4 OH and 3.4 NH per nm²", "amorphous Si₃N₄ with 4.3 NH₂ and 4.3 NH per nm²"], "about": "Plane-wave PAW DFT on slabs in VASP 6.6.1, with no zero-point terms. A learned potential proposed the structures, r²SCAN+rVV10 converged them, and any other method is a single point on those. This sort of step hasn't been checked against measurements. Where 17 of our saddles' energies from the gas were set against experiments, mostly for small molecules on silicon and metals, r²SCAN+rVV10 was off by 0.38 eV on average (70% of their mean size), and too low in 16. On the same structures the error was 0.30 eV (55%) in rev-vdW-DF2, 0.28 eV (51%) in RPBE. These checks, and any counts of repeated searches, are from calculations in our DFT code, another code. On our DFT code's structures for 81 cases, VASP's barriers and energies differed from that code's by a mean 0.016 eV in r²SCAN+rVV10 (1.4% of their mean size), by 0.009 eV or less in HSE06-D3(BJ) and RPBE (under 1%), and by 0.031 eV in rev-vdW-DF2 (3%). In the 38 quickest of 64 cases that were repeated whole, r²SCAN+rVV10's values differed by a median 0.013 eV (1%). But three of those searches ended with another path or site, and had values up to fourfold, or 1.5 eV, apart. RPBE has no dispersion term, so can put a state that dispersion binds, as it does a large adsorbed molecule, far too high. The methods' agreement is therefore also counted without it."}, {"for": ["Si(100)-(2×1), with one NH₂ and one H on each dimer, and every NH₂ on the same side of the row", "α-cristobalite SiO₂(101) with 4.9 NH₂ per nm²", "β-Si₃N₄(0001) with 6.0 NH₂ and 6.0 NH per nm²", "β-Si₃N₄(10-10) with 4.5 NH₂ and 4.5 NH per nm²"], "about": "Plane-wave PAW DFT on slabs in VASP 6.6.1, with no zero-point terms. A learned potential proposed the structures, r²SCAN+rVV10 converged them, and any other method is a single point on those. This sort of step hasn't been checked against measurements. Where 17 of our saddles' energies from the gas were set against experiments, mostly for small molecules on silicon and metals, r²SCAN+rVV10 was off by 0.38 eV on average (70% of their mean size), and too low in 16. On the same structures the error was 0.30 eV (55%) in rev-vdW-DF2, 0.28 eV (51%) in RPBE. These checks, and any counts of repeated searches, are from calculations in our DFT code, another code. On our DFT code's structures for 81 cases, VASP's barriers and energies differed from that code's by a mean 0.016 eV in r²SCAN+rVV10 (1.4% of their mean size), by 0.009 eV or less in HSE06-D3(BJ) and RPBE (under 1%), and by 0.031 eV in rev-vdW-DF2 (3%). In the 38 quickest of 64 cases that were repeated whole, r²SCAN+rVV10's values differed by a median 0.013 eV (1%). But three of those searches ended with another path or site, and had values up to fourfold, or 1.5 eV, apart. RPBE has no dispersion term, so can put a state that dispersion binds, as it does a large adsorbed molecule, far too high. The methods' agreement is therefore also counted without it. A value “on a cluster” is a hybrid's on the slab, corrected to the named method on a cluster that is cut from it, and so isn't independent of that hybrid's."}], "members": [{"member": "AlN(10-10), with one NH₂ on each top Al and one H on each top N", "note": "Its own record lists a doubt.", "r²SCAN+rVV10": -0.65, "HSE06-D3(BJ)": -0.7, "rev-vdW-DF2": -0.56, "RPBE": 0.17}, {"member": "Si(100)-(2×1), with one NH₂ and one H on each dimer, and every NH₂ on the same side of the row", "r²SCAN+rVV10": -0.63, "HSE06-D3(BJ)": -0.69, "rev-vdW-DF2": -0.61, "RPBE": 0.11, "ωB97M-V on a cluster": -0.64}, {"member": "amorphous Si₂N₂O with 1.7 NH₂, 3.4 OH and 3.4 NH per nm²", "note": "Its own record lists a doubt. It lies at whichever site of one amorphous patch its own search chose, so a difference from another member can be that of their sites.", "r²SCAN+rVV10": -0.87, "HSE06-D3(BJ)": -0.92, "rev-vdW-DF2": -0.78, "RPBE": 0.15}, {"member": "amorphous Si₃N₄ with 4.3 NH₂ and 4.3 NH per nm²", "note": "Its own record lists a doubt. It lies at whichever site of one amorphous patch its own search chose, so a difference from another member can be that of their sites.", "r²SCAN+rVV10": -0.91, "HSE06-D3(BJ)": -0.99, "rev-vdW-DF2": -0.84, "RPBE": 0.1}, {"member": "α-cristobalite SiO₂(101) with 4.9 NH₂ per nm²", "r²SCAN+rVV10": -0.76, "HSE06-D3(BJ)": -0.78, "rev-vdW-DF2": -0.68, "RPBE": 0.07, "ωB97M-V on a cluster": -0.76}, {"member": "β-Si₃N₄(0001) with 6.0 NH₂ and 6.0 NH per nm²", "r²SCAN+rVV10": -0.69, "HSE06-D3(BJ)": -0.72, "rev-vdW-DF2": -0.6, "RPBE": 0.1}, {"member": "β-Si₃N₄(10-10) with 4.5 NH₂ and 4.5 NH per nm²", "r²SCAN+rVV10": -0.86, "HSE06-D3(BJ)": -0.96, "rev-vdW-DF2": -0.82, "RPBE": 0.12, "ωB97M-V on a cluster": -0.94}], "agreement": {"margin": 0.03, "all methods but RPBE and ωB97M-V on a cluster": {"on_each_member's_sign": {"agree": 7, "disagree": 0}, "on_each_pair's_order": {"agree": 16, "disagree": 0, "too_close_to_tell": 5}}, "all methods": {"on_each_member's_sign": {"agree": 0, "disagree": 7}, "on_each_pair's_order": {"agree": 5, "disagree": 4, "too_close_to_tell": 12}}, "HSE06-D3(BJ) against r²SCAN+rVV10": {"on_each_member's_sign": {"agree": 7, "disagree": 0}, "on_each_pair's_order": {"agree": 16, "disagree": 0, "too_close_to_tell": 5}, "mean_difference": -0.0557, "mean_absolute_difference_as_percent_of_the_mean_size": 7.3, "mean_absolute_difference_in_changes_between_members_as_percent_of_their_mean_size": 24.1}, "rev-vdW-DF2 against r²SCAN+rVV10": {"on_each_member's_sign": {"agree": 7, "disagree": 0}, "on_each_pair's_order": {"agree": 17, "disagree": 0, "too_close_to_tell": 4}, "mean_difference": 0.0686, "mean_absolute_difference_as_percent_of_the_mean_size": 8.9, "mean_absolute_difference_in_changes_between_members_as_percent_of_their_mean_size": 22.8}, "RPBE against r²SCAN+rVV10": {"on_each_member's_sign": {"agree": 0, "disagree": 7}, "on_each_pair's_order": {"agree": 6, "disagree": 4, "too_close_to_tell": 11}, "mean_difference": 0.884, "mean_absolute_difference_as_percent_of_the_mean_size": 115.3, "mean_absolute_difference_in_changes_between_members_as_percent_of_their_mean_size": 99.3}, "ωB97M-V on a cluster against r²SCAN+rVV10": {"on_each_member's_sign": {"agree": 3, "disagree": 0}, "on_each_pair's_order": {"agree": 3, "disagree": 0}, "mean_difference": -0.03, "mean_absolute_difference_as_percent_of_the_mean_size": 4.0, "mean_absolute_difference_in_changes_between_members_as_percent_of_their_mean_size": 34.8}}}, {"quantity": "the reaction energy, in eV", "methods_and_checks": [{"for": ["AlN(10-10), with one NH₂ on each top Al and one H on each top N", "amorphous Si₂N₂O with 1.7 NH₂, 3.4 OH and 3.4 NH per nm²", "amorphous Si₃N₄ with 4.3 NH₂ and 4.3 NH per nm²"], "about": "Plane-wave PAW DFT on slabs in VASP 6.6.1, with no zero-point terms. A learned potential proposed the structures, r²SCAN+rVV10 converged them, and any other method is a single point on those. This sort of step hasn't been checked against measurements. Where 17 of our saddles' energies from the gas were set against experiments, mostly for small molecules on silicon and metals, r²SCAN+rVV10 was off by 0.38 eV on average (70% of their mean size), and too low in 16. On the same structures the error was 0.30 eV (55%) in rev-vdW-DF2, 0.28 eV (51%) in RPBE. These checks, and any counts of repeated searches, are from calculations in our DFT code, another code. On our DFT code's structures for 81 cases, VASP's barriers and energies differed from that code's by a mean 0.016 eV in r²SCAN+rVV10 (1.4% of their mean size), by 0.009 eV or less in HSE06-D3(BJ) and RPBE (under 1%), and by 0.031 eV in rev-vdW-DF2 (3%). In the 38 quickest of 64 cases that were repeated whole, r²SCAN+rVV10's values differed by a median 0.013 eV (1%). But three of those searches ended with another path or site, and had values up to fourfold, or 1.5 eV, apart. RPBE has no dispersion term, so can put a state that dispersion binds, as it does a large adsorbed molecule, far too high. The methods' agreement is therefore also counted without it."}, {"for": ["Si(100)-(2×1), with one NH₂ and one H on each dimer, and every NH₂ on the same side of the row", "α-cristobalite SiO₂(101) with 4.9 NH₂ per nm²", "β-Si₃N₄(0001) with 6.0 NH₂ and 6.0 NH per nm²", "β-Si₃N₄(10-10) with 4.5 NH₂ and 4.5 NH per nm²"], "about": "Plane-wave PAW DFT on slabs in VASP 6.6.1, with no zero-point terms. A learned potential proposed the structures, r²SCAN+rVV10 converged them, and any other method is a single point on those. This sort of step hasn't been checked against measurements. Where 17 of our saddles' energies from the gas were set against experiments, mostly for small molecules on silicon and metals, r²SCAN+rVV10 was off by 0.38 eV on average (70% of their mean size), and too low in 16. On the same structures the error was 0.30 eV (55%) in rev-vdW-DF2, 0.28 eV (51%) in RPBE. These checks, and any counts of repeated searches, are from calculations in our DFT code, another code. On our DFT code's structures for 81 cases, VASP's barriers and energies differed from that code's by a mean 0.016 eV in r²SCAN+rVV10 (1.4% of their mean size), by 0.009 eV or less in HSE06-D3(BJ) and RPBE (under 1%), and by 0.031 eV in rev-vdW-DF2 (3%). In the 38 quickest of 64 cases that were repeated whole, r²SCAN+rVV10's values differed by a median 0.013 eV (1%). But three of those searches ended with another path or site, and had values up to fourfold, or 1.5 eV, apart. RPBE has no dispersion term, so can put a state that dispersion binds, as it does a large adsorbed molecule, far too high. The methods' agreement is therefore also counted without it. A value “on a cluster” is a hybrid's on the slab, corrected to the named method on a cluster that is cut from it, and so isn't independent of that hybrid's."}], "members": [{"member": "AlN(10-10), with one NH₂ on each top Al and one H on each top N", "note": "Its own record lists a doubt.", "r²SCAN+rVV10": -0.31, "HSE06-D3(BJ)": -0.39, "rev-vdW-DF2": -0.25, "RPBE": 0.28}, {"member": "Si(100)-(2×1), with one NH₂ and one H on each dimer, and every NH₂ on the same side of the row", "r²SCAN+rVV10": -0.32, "HSE06-D3(BJ)": -0.4, "rev-vdW-DF2": -0.32, "RPBE": 0.16}, {"member": "amorphous Si₂N₂O with 1.7 NH₂, 3.4 OH and 3.4 NH per nm²", "note": "Its own record lists a doubt. It lies at whichever site of one amorphous patch its own search chose, so a difference from another member can be that of their sites.", "r²SCAN+rVV10": -0.31, "HSE06-D3(BJ)": -0.38, "rev-vdW-DF2": -0.28, "RPBE": 0.26}, {"member": "amorphous Si₃N₄ with 4.3 NH₂ and 4.3 NH per nm²", "note": "Its own record lists a doubt. In RPBE another of its products lies lower. It lies at whichever site of one amorphous patch its own search chose, so a difference from another member can be that of their sites.", "r²SCAN+rVV10": -0.42, "HSE06-D3(BJ)": -0.55, "rev-vdW-DF2": -0.41, "RPBE": 0.23}, {"member": "α-cristobalite SiO₂(101) with 4.9 NH₂ per nm²", "r²SCAN+rVV10": -0.26, "HSE06-D3(BJ)": -0.32, "rev-vdW-DF2": -0.22, "RPBE": 0.19, "ωB97M-V on a cluster": -0.31}, {"member": "β-Si₃N₄(0001) with 6.0 NH₂ and 6.0 NH per nm²", "r²SCAN+rVV10": -0.28, "HSE06-D3(BJ)": -0.38, "rev-vdW-DF2": -0.25, "RPBE": 0.31}, {"member": "β-Si₃N₄(10-10) with 4.5 NH₂ and 4.5 NH per nm²", "r²SCAN+rVV10": -0.34, "HSE06-D3(BJ)": -0.43, "rev-vdW-DF2": -0.33, "RPBE": 0.18}], "agreement": {"margin": 0.03, "all methods but RPBE and ωB97M-V on a cluster": {"on_each_member's_sign": {"agree": 7, "disagree": 0}, "on_each_pair's_order": {"agree": 10, "disagree": 0, "too_close_to_tell": 11}}, "all methods": {"on_each_member's_sign": {"agree": 0, "disagree": 7}, "on_each_pair's_order": {"agree": 3, "disagree": 6, "too_close_to_tell": 12}}, "HSE06-D3(BJ) against r²SCAN+rVV10": {"on_each_member's_sign": {"agree": 7, "disagree": 0}, "on_each_pair's_order": {"agree": 11, "disagree": 0, "too_close_to_tell": 10}, "mean_difference": -0.0871, "mean_absolute_difference_as_percent_of_the_mean_size": 27.2, "mean_absolute_difference_in_changes_between_members_as_percent_of_their_mean_size": 45.9}, "rev-vdW-DF2 against r²SCAN+rVV10": {"on_each_member's_sign": {"agree": 7, "disagree": 0}, "on_each_pair's_order": {"agree": 11, "disagree": 0, "too_close_to_tell": 10}, "mean_difference": 0.0257, "mean_absolute_difference_as_percent_of_the_mean_size": 8.0, "mean_absolute_difference_in_changes_between_members_as_percent_of_their_mean_size": 42.6}, "RPBE against r²SCAN+rVV10": {"on_each_member's_sign": {"agree": 0, "disagree": 7}, "on_each_pair's_order": {"agree": 4, "disagree": 5, "too_close_to_tell": 12}, "mean_difference": 0.55, "mean_absolute_difference_as_percent_of_the_mean_size": 171.9, "mean_absolute_difference_in_changes_between_members_as_percent_of_their_mean_size": 145.9}}}]}